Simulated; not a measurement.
{"formula": "Gd6BiO12", "space_group": "R-3", "property": "surface energy and work function", "of": {"face": "(0 0 0 1)", "termination": "3 O, with 3 O at 0.42 Å and 3 Gd at 0.88 Å beneath it as cut"}, "method": {"name": "r²SCAN on a slab", "program": "dft", "known_error": "In our r²SCAN tests on four faces of Fe and Ni, work functions were 0.25 to 1.0 eV too low, and Fe's mean surface energy matched measurement; other magnets' are untested."}, "notes": ["The slab was started in the crystal's magnetic order, and no other was tried at the face.", "The surface stress is rough: in our test on one face of a metal, it went from 0.8 to 1.9 N/m with the mesh and the thickness.", "The moments are sizes, for each element's outermost atoms, however deep those lie. Each is within a sphere whose radius is about 0.4 of its atom's shortest bond, so a change in that bond at the face changes the value by that alone.", "The cut breaks 13.8 Gd–O (2.34 to 2.38 Å) bonds per nm², for the two new faces together.", "The slab is bare and stoichiometric. A learned potential (PET-OMat, with Tb for Gd) chose its cut and starting positions, from which r²SCAN relaxed it. A reconstruction may have been missed, and no other thickness was tried.", "The values leave out spin–orbit coupling.", "The remaining notes are on the crystal's structure and ground state.", "Without a U, r²SCAN can turn an insulating oxide or halide with moments into a metal.", "r²SCAN can choose the wrong magnetic order in a metal."], "values": {"surface_energy_J_per_m2": 0.87, "work_function_eV": 5.98, "tensile_surface_stress_averaged_over_directions_N_per_m": 1.9, "outer_atoms_move_out_from_slab_middle_A": {"O": -0.11}, "moment_within_spheres_of_topmost_atoms_μB": {"Gd": 6.8}, "their_moment_within_spheres_in_the_crystal_μB": {"Gd": 6.82}}, "structure": {"cell": {"a": 10.024, "c": 9.479}, "sites": [["Gd", "18f", 0.0464, 0.2571, 0.6489], ["Bi", "3a", 0, 0, 0], ["O", "18f", 0.0348, 0.2225, 0.3997], ["O", "18f", 0.0419, 0.2001, 0.8891]], "relaxed_in": "r²SCAN", "starting_structure": "a guess, made by putting other elements into another crystal's structure, and relaxing or resizing it with learned potentials", "slab": {"atoms": 76, "thickness_A": 12.6, "surface_cell": {"a": 10.02, "b": 10.02, "gamma": 60.0}}}, "ground_state": {"method": "r²SCAN", "program": "dft", "energy_above_hull_meV_per_atom": 4, "magnetic_order": "ferromagnetic"}, "notes_on_the_results": {"notes": ["The remaining notes are on the crystal's structure and ground state.", "The ground state's Fermi level lies about 0.1 eV below a gap of about 2.1 eV, with 1 hole between them for every 19 atoms."]}, "run_times": {"this_property": ["The learned potential PET-OMat, first guess at the structure, which DFT may not use (19 atoms): 7 s on 4 vCPUs (Intel Xeon).", "The learned potential PET-OMat, screening and relaxations of candidate slabs, 6 runs: from 10 s (at most 96 atoms) to 5.6 min (at most 96 atoms, 13 faces) on 16 vCPUs (AMD EPYC), summing to 12 min.", "r²SCAN relaxation in a fixed cell, 3 runs (spin-polarised, cell with vacuum): from 2.1 min (76 atoms, 16 k-points, 6 steps) to 11 min (114 atoms, 12 k-points, 9 steps) on 16 vCPUs (AMD EPYC), summing to 21 min.", "r²SCAN single point, 6 runs (spin-polarised): from 2.7 min (76 atoms, 36 k-points, cell with vacuum) to 9.6 min (114 atoms, 24 k-points, cell with vacuum) on 16 vCPUs (AMD EPYC), summing to 32 min.", "r²SCAN single point with band energies (114 atoms, 24 k-points, bands at 14 k-points, spin-polarised, cell with vacuum): 13 min on 16 vCPUs (AMD EPYC).", "Together these used 21 vCPU-hours.", "These runs were for 3 cuts of its faces together."]}}